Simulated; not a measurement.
{"material": "Ba₀.₅Sr₀.₅ZrO₃/PbHf₀.₂₅Sn₀.₇₅O₃ on BaSnO₃(001)", "family": "junctions of perovskite oxides", "design": {"substrate": "BaSnO3", "face": "001", "first": "Ba0.5Sr0.5ZrO3", "second": "PbHf0.25Sn0.75O3"}, "junction": "Ba₀.₅Sr₀.₅ZrO₃/PbHf₀.₂₅Sn₀.₇₅O₃ on BaSnO₃(001)", "structure": "perovskite", "substrate": "BaSnO₃", "face": "(001)", "method": {"program": "dft", "version": "0.2.0 for most permittivities and relaxations of superlattices", "settings": "PAW at 520 eV. Each layer is relaxed in r²SCAN as a strained bulk crystal. Its band edges are those of a dielectric-dependent hybrid, which is PBE0 with its share of exact exchange set once to the inverse of the layer's electronic permittivity in r²SCAN. r²SCAN adds the shifts from a finer k-mesh and from spin–orbit coupling. The potentials at the atoms of an r²SCAN superlattice line up the two layers, whose middles are held while the interfaces relax, and the barriers are the mean of its two interfaces'."}, "check_against_measurements": {"summary": "The barrier for holes was compared with five measured junctions (Schafranek et al., 2011; Treske et al., 2015; Baniecki et al., 2017; Kim et al., 2019; Hoffmann et al., 2026), which are too few for a verdict. Two of the five are photoemission values that their authors think 0.3 and 0.4 eV too small, and two more junctions were left out since laboratories disagree. Its mean error was 0.58 eV in a value, more than the measured values' mean size of 0.34 eV, and 0.43 eV in a change between two junctions, which beats predicting no change (0.73 eV) only through one of the five. Two barriers calculated as 1.1 eV were measured as 0.16 and 0.30 eV, and one calculated as −0.54 eV as 0.15 eV. HSE06, which hadn't been chosen beforehand, did better on the same five, with 0.37 eV in a value and 0.16 eV in a change. The barrier for electrons did worse than predicting no change, with a mean error of 1.2 eV on six junctions, whose values were derived from valence offsets and gaps, or from tunnelling fits that their authors call underestimates (Kim et al., 2017 and 2019; Cho et al., 2021). Alloys and the gaps are unchecked.", "properties": {"barrier for holes": {"bar": "missed, with too few cases, an error in a change of 0.43 eV, against a bar of 0.35 and 0.73 for predicting no change, and an error in a value of 0.58 eV, against a bar of 0.17", "least_change_taken_as_resolved": "0.75 eV"}}, "failed": {"barrier for electrons": "an error in a change of 0.83 eV, against a bar of 0.13 and 0.27 for predicting no change"}}, "warnings": "An alloy is one small ordered cell, the interfaces are undoped, and the atoms don't vibrate. Whether a layer could be grown, or would relax its strain, separate or take another structure, is untested. Each bulk layer keeps a centre of inversion, so a ferroelectric is calculated unpolarised. The superlattice's free planes can polarise. In five junctions with a titanate, barring their moves in the plane changed the r²SCAN line-up by up to 0.05 eV. Relaxed in the DFT code's r²SCAN, eleven alloys' lattice constants lay from 0.1% below to 0.8% above the interpolated ones, so an alloy's strains can be out by that much. Two B cations in equal amounts are in rock-salt order, whose gap may be far from a random alloy's. The layers share an AO plane at one interface and a BO₂ plane at the other, and the barriers are the mean of the two. Those planes leave no charge even where the cations' valences differ, so any electron gas is left out.", "definitions": "The barrier for electrons is the second layer's conduction edge less the first's, and that for holes is the first's valence edge less the second's. Of the four methods, the last is the result, and the only one that the check against measurements speaks of. The substrate only sets the lattice in the plane. Strain is positive under tension, against a lattice that in an alloy is interpolated linearly between calculated ones.", "barriers_from_the_first_layer_into_the_second_eV": {"r²SCAN": {"electrons": -0.641, "holes": -0.39}, "HSE06": {"electrons": -0.788, "holes": -0.575}, "dielectric-dependent hybrid": {"electrons": -0.924, "holes": -0.818}, "that hybrid with spin–orbit coupling": {"electrons": -1.258, "holes": -0.802}}, "calculated_alignment": "straddling (type I)", "layers": [{"material": "Ba₀.₅Sr₀.₅ZrO₃", "is_an_ordered_model_of_an_alloy": true, "strains_along_the_cell_vectors_in_the_plane_percent": [-0.65, -0.65], "principal_strains_in_the_plane_percent": [-0.65, -0.65], "strain_along_the_growth_percent": 0.55, "mean_bonds_A": {"Zr–O": 2.097}, "mean_B_O_B_angles_degrees": {"in the plane": 163.3, "across the plane": 163.2}, "electronic_permittivity_r2scan": 4.37, "share_of_exact_exchange": 0.229, "orbitals_of_the_edges_r2scan": {"valence": {"O 2p": 0.996}, "conduction": {"O 2p": 0.02, "Zr 4d": 0.98}}, "gap_eV": {"r²SCAN": 3.956, "HSE06": 4.936, "dielectric-dependent hybrid": 5.498, "that hybrid with spin–orbit coupling": 5.492}, "structure_before_relaxing_A": {"symbols": ["O", "O", "O", "O", "O", "O", "O", "O", "O", "O", "O", "O", "Zr", "Zr", "Zr", "Zr", "Ba", "Sr", "Ba", "Sr"], "cell": [[5.842, 0.0, 0.0], [0.0, 5.842, 0.0], [0.0, 0.0, 8.347409]], "positions": [[1.31445, 1.60655, -0.2087], [4.23545, 1.31445, 0.2087], [1.60655, 4.52755, -0.2087], [4.52755, 4.23545, 0.2087], [0.29208, 0.0, 2.086852], [2.62892, 2.921, 2.086852], [1.31445, 1.60655, 4.382404], [4.23545, 1.31445, 3.965005], [1.60655, 4.52755, 4.382404], [4.52755, 4.23545, 3.965005], [-0.29208, 0.0, 6.260557], [3.21308, 2.921, 6.260557], [0.0, 0.0, 0.0], [2.921, 2.921, 0.0], [0.0, 0.0, 4.173705], [2.921, 2.921, 4.173705], [2.921, 0.0, 2.086852], [0.0, 2.921, 2.086852], [2.921, 0.0, 6.260557], [0.0, 2.921, 6.260557]]}, "structure_after_relaxing_A": {"symbols": ["O", "O", "O", "O", "O", "O", "O", "O", "O", "O", "O", "O", "Zr", "Zr", "Zr", "Zr", "Ba", "Sr", "Ba", "Sr"], "cell": [[5.842, 0.0, 0.0], [0.0, 5.842, 0.0], [0.0, 0.0, 8.360478]], "positions": [[1.281637, 1.63939, 8.058569], [4.231716, 1.310703, 0.003752], [1.610284, 4.531297, 8.356727], [4.560363, 4.20261, 0.301909], [0.170256, 0.256972, 2.09012], [2.659757, 2.75553, 2.09012], [1.281637, 1.63939, 4.482149], [4.231716, 1.310703, 4.176487], [1.610284, 4.531297, 4.183991], [4.560363, 4.20261, 3.87833], [5.671744, -0.256972, 6.270359], [3.182243, 3.08647, 6.270359], [-0.0, -0.0, -0.0], [2.921, 2.921, -0.0], [-0.0, -0.0, 4.180239], [2.921, 2.921, 4.180239], [2.962785, -0.042916, 2.09012], [0.050832, 2.867333, 2.09012], [2.879215, 0.042916, 6.270359], [-0.050832, 2.974667, 6.270359]]}}, {"material": "PbHf₀.₂₅Sn₀.₇₅O₃", "is_an_ordered_model_of_an_alloy": true, "strains_along_the_cell_vectors_in_the_plane_percent": [1.2, 1.2], "principal_strains_in_the_plane_percent": [1.2, 1.2], "strain_along_the_growth_percent": -1.35, "mean_bonds_A": {"Hf–O": 2.086, "Sn–O": 2.075}, "mean_B_O_B_angles_degrees": {"in the plane": 162.1, "across the plane": 158.4}, "electronic_permittivity_r2scan": 5.57, "share_of_exact_exchange": 0.179, "orbitals_of_the_edges_r2scan": {"valence": {"O 2s": 0.005, "O 2p": 0.769, "Sn 5p": 0.006, "Pb 6s": 0.212}, "conduction": {"O 2s": 0.137, "O 2p": 0.077, "Hf 5d": 0.015, "Sn 5s": 0.005, "Pb 6p": 0.763}}, "gap_eV": {"r²SCAN": 2.925, "HSE06": 3.574, "dielectric-dependent hybrid": 3.756, "that hybrid with spin–orbit coupling": 3.433}, "structure_before_relaxing_A": {"symbols": ["O", "O", "O", "O", "O", "O", "O", "O", "O", "O", "O", "O", "Hf", "Sn", "Sn", "Sn", "Pb", "Pb", "Pb", "Pb"], "cell": [[5.842, 0.0, 0.0], [0.0, 5.842, 0.0], [0.0, 0.0, 8.106007]], "positions": [[1.31445, 1.60655, -0.202657], [4.23545, 1.31445, 0.202657], [1.60655, 4.52755, -0.202657], [4.52755, 4.23545, 0.202657], [0.292091, 0.0, 2.026502], [2.628909, 2.921, 2.026502], [1.31445, 1.60655, 4.25566], [4.23545, 1.31445, 3.850347], [1.60655, 4.52755, 4.25566], [4.52755, 4.23545, 3.850347], [-0.292091, 0.0, 6.079506], [3.213091, 2.921, 6.079506], [0.0, 0.0, 0.0], [2.921, 2.921, 0.0], [0.0, 0.0, 4.053004], [2.921, 2.921, 4.053004], [2.921, 0.0, 2.026502], [0.0, 2.921, 2.026502], [2.921, 0.0, 6.079506], [0.0, 2.921, 6.079506]]}, "structure_after_relaxing_A": {"symbols": ["O", "O", "O", "O", "O", "O", "O", "O", "O", "O", "O", "O", "Hf", "Sn", "Sn", "Sn", "Pb", "Pb", "Pb", "Pb"], "cell": [[5.842, 0.0, 0.0], [0.0, 5.842, 0.0], [-0.002221, -4.1e-05, 8.053998]], "positions": [[1.468689, 1.463931, 7.749777], [4.374649, 1.467573, 0.303632], [1.465131, 4.374386, 7.750366], [4.37109, 4.378029, 0.304221], [0.354223, -0.00079, 2.031493], [2.50578, 2.916055, 2.024055], [1.465496, 1.458671, 4.375249], [4.378381, 1.462479, 3.679462], [1.461398, 4.379481, 4.374536], [4.374283, 4.383289, 3.678749], [5.485556, 0.00075, 6.022505], [3.333999, 2.925904, 6.029943], [0.0, 0.0, -0.0], [2.921, 2.921, -0.0], [-0.00111, -2e-05, 4.026999], [2.91989, 2.92098, 4.026999], [3.027172, 0.00494, 2.021173], [-0.091435, 2.923888, 2.019851], [2.812607, -0.004981, 6.032825], [0.089214, 2.918071, 6.034147]]}}], "superlattice": {"thicknesses_A": {"Ba₀.₅Sr₀.₅ZrO₃": 23.0, "PbHf₀.₂₅Sn₀.₇₅O₃": 26.2}, "atoms_held": [1, 3, 6, 8, 11, 14, 17, 20, 23, 26, 29, 31, 34, 36, 39, 42, 45, 48, 51, 53, 56, 59, 63, 66, 70, 73, 76, 79, 82, 85, 89, 92, 95, 98, 102, 105, 108, 111, 115, 118], "structure_before_relaxing_A": {"symbols": ["O", "O", "O", "O", "O", "O", "O", "O", "O", "O", "O", "O", "O", "O", "O", "O", "O", "O", "O", "O", "O", "O", "O", "O", "O", "O", "O", "O", "O", "O", "O", "O", "O", "Zr", "Zr", "Zr", "Zr", "Zr", "Zr", "Zr", "Zr", "Zr", "Zr", "Zr", "Ba", "Ba", "Ba", "Sr", "Sr", "Sr", "Ba", "Ba", "Sr", "Sr", "Sr", "O", "O", "O", "O", "O", "O", "O", "O", "O", "O", "O", "O", "O", "O", "O", "O", "O", "O", "O", "O", "O", "O", "O", "O", "O", "O", "O", "O", "O", "O", "O", "O", "O", "O", "O", "O", "O", "O", "O", "Hf", "Hf", "Hf", "Sn", "Sn", "Sn", "Sn", "Sn", "Sn", "Sn", "Sn", "Sn", "Sn", "Pb", "Pb", "Pb", "Pb", "Pb", "Pb", "Pb", "Pb", "Pb", "Pb", "Pb", "Pb", "Pb"], "cell": [[5.842, 0.0, 0.0], [0.0, 5.842, 0.0], [-0.007218, -0.000133, 49.166808]], "positions": [[1.274419, 1.639257, 48.864899], [1.281637, 1.63939, 8.058569], [1.281637, 1.63939, 16.419047], [4.231716, 1.310703, 8.36423], [4.231716, 1.310703, 16.724708], [1.603066, 4.531164, 49.163057], [1.610284, 4.531297, 8.356727], [1.610284, 4.531297, 16.717205], [4.560363, 4.20261, 8.662387], [4.560363, 4.20261, 17.022865], [0.170256, 0.256972, 2.09012], [0.170256, 0.256972, 10.450598], [0.170256, 0.256972, 18.811076], [2.659757, 2.75553, 2.09012], [2.659757, 2.75553, 10.450598], [2.659757, 2.75553, 18.811076], [1.281637, 1.63939, 4.482149], [1.281637, 1.63939, 12.842627], [1.281637, 1.63939, 21.203105], [4.231716, 1.310703, 4.176487], [4.231716, 1.310703, 12.536965], [4.231716, 1.310703, 20.897443], [1.610284, 4.531297, 4.183991], [1.610284, 4.531297, 12.544469], [1.610284, 4.531297, 20.904947], [4.560363, 4.20261, 3.87833], [4.560363, 4.20261, 12.238808], [4.560363, 4.20261, 20.599286], [5.671744, 5.585028, 6.270359], [5.671744, 5.585028, 14.630837], [3.182243, 3.08647, 6.270359], [3.182243, 3.08647, 14.630837], [3.182243, 3.08647, 22.991315], [0.0, -0.0, -0.0], [0.0, -0.0, 8.360478], [0.0, -0.0, 16.720956], [2.921, 2.921, 8.360478], [2.921, 2.921, 16.720956], [0.0, -0.0, 4.180239], [0.0, -0.0, 12.540717], [0.0, -0.0, 20.901195], [2.921, 2.921, 4.180239], [2.921, 2.921, 12.540717], [2.921, 2.921, 20.901195], [2.962785, 5.799084, 2.09012], [2.962785, 5.799084, 10.450598], [2.962785, 5.799084, 18.811076], [0.050832, 2.867333, 2.09012], [0.050832, 2.867333, 10.450598], [0.050832, 2.867333, 18.811076], [2.879215, 0.042916, 6.270359], [2.879215, 0.042916, 14.630837], [5.791168, 2.974667, 6.270359], [5.791168, 2.974667, 14.630837], [5.791168, 2.974667, 22.991315], [1.470355, 1.463962, 24.700593], [1.468134, 1.46392, 32.754591], [1.465913, 1.46388, 40.808589], [4.374094, 1.467562, 25.308446], [4.371873, 1.467521, 33.362444], [4.369652, 1.46748, 41.416442], [4.374649, 1.467573, 0.303632], [1.466797, 4.374416, 24.701182], [1.464576, 4.374376, 32.75518], [1.462355, 4.374334, 40.809178], [4.370535, 4.378018, 25.309035], [4.368314, 4.377978, 33.363033], [4.366093, 4.377936, 41.417031], [4.37109, 4.378029, 0.304221], [0.353668, 5.8412, 27.036307], [0.351447, 5.841158, 35.090305], [0.349226, 5.841118, 43.144303], [2.505225, 2.916044, 27.028869], [2.503004, 2.916004, 35.082867], [2.500783, 2.915962, 43.136865], [1.464941, 1.45866, 29.380063], [1.46272, 1.45862, 37.434061], [1.460499, 1.458578, 45.488059], [4.377826, 1.462468, 28.684276], [4.375605, 1.462428, 36.738274], [4.373384, 1.462386, 44.792272], [1.460843, 4.37947, 29.37935], [1.458622, 4.37943, 37.433348], [1.456401, 4.379388, 45.487346], [4.373728, 4.383278, 28.683563], [4.371507, 4.383237, 36.737561], [4.369286, 4.383196, 44.791559], [5.487222, 0.00078, 22.973321], [5.485001, 0.000739, 31.027319], [5.48278, 0.000698, 39.081317], [5.480559, 0.000657, 47.135315], [3.333444, 2.925893, 31.034757], [3.331223, 2.925852, 39.088755], [3.329002, 2.925811, 47.142753], [-0.000555, -1.1e-05, 25.004814], [-0.002776, -5.2e-05, 33.058812], [-0.004997, -9.3e-05, 41.11281], [2.920445, 2.920989, 25.004814], [2.918224, 2.920948, 33.058812], [2.916003, 2.920908, 41.11281], [2.921, 2.921, 0.0], [-0.001665, -3.1e-05, 29.031813], [-0.003886, -7.2e-05, 37.085811], [-0.006107, -0.000113, 45.139809], [2.919335, 2.920969, 29.031813], [2.917114, 2.920928, 37.085811], [2.914893, 2.920887, 45.139809], [3.026617, 0.004929, 27.025987], [3.024396, 0.004888, 35.079985], [3.022175, 0.004847, 43.133983], [5.75001, 2.923877, 27.024665], [5.747789, 2.923836, 35.078663], [5.745568, 2.923795, 43.132661], [2.814273, 5.83705, 22.983641], [2.812052, 5.837008, 31.037639], [2.809831, 5.836968, 39.091637], [2.80761, 5.836926, 47.145635], [0.088659, 2.91806, 31.038961], [0.086438, 2.918019, 39.092959], [0.084217, 2.917978, 47.146957]]}, "structure_after_relaxing_A": {"symbols": ["O", "O", "O", "O", "O", "O", "O", "O", "O", "O", "O", "O", "O", "O", "O", "O", "O", "O", "O", "O", "O", "O", "O", "O", "O", "O", "O", "O", "O", "O", "O", "O", "O", "Zr", "Zr", "Zr", "Zr", "Zr", "Zr", "Zr", "Zr", "Zr", "Zr", "Zr", "Ba", "Ba", "Ba", "Sr", "Sr", "Sr", "Ba", "Ba", "Sr", "Sr", "Sr", "O", "O", "O", "O", "O", "O", "O", "O", "O", "O", "O", "O", "O", "O", "O", "O", "O", "O", "O", "O", "O", "O", "O", "O", "O", "O", "O", "O", "O", "O", "O", "O", "O", "O", "O", "O", "O", "O", "O", "Hf", "Hf", "Hf", "Sn", "Sn", "Sn", "Sn", "Sn", "Sn", "Sn", "Sn", "Sn", "Sn", "Pb", "Pb", "Pb", "Pb", "Pb", "Pb", "Pb", "Pb", "Pb", "Pb", "Pb", "Pb", "Pb"], "cell": [[5.842, 0.0, 0.0], [0.0, 5.842, 0.0], [-0.007218, -0.000133, 49.166808]], "positions": [[1.593586, 1.332459, 48.98279], [1.281637, 1.63939, 8.058569], [1.281839, 1.633736, 16.422445], [4.231716, 1.310703, 8.36423], [4.241387, 1.318091, 16.776329], [1.372397, 4.233919, 49.091844], [1.610284, 4.531297, 8.356727], [1.615477, 4.532501, 16.662264], [4.560363, 4.20261, 8.662387], [4.556437, 4.197918, 17.007687], [0.224038, 0.121775, 2.111702], [0.170256, 0.256972, 10.450598], [0.222742, 0.188607, 18.802327], [2.615397, 2.830519, 2.101284], [2.659757, 2.75553, 10.450598], [2.611956, 2.842385, 18.812155], [1.269439, 1.642679, 4.469548], [1.281637, 1.63939, 12.842627], [1.243113, 1.698365, 21.12539], [4.223792, 1.305125, 4.123652], [4.231716, 1.310703, 12.536965], [4.237619, 1.319667, 20.762031], [1.61621, 4.539888, 4.261075], [1.610284, 4.531297, 12.544469], [1.673677, 4.595324, 21.064114], [4.563736, 4.189364, 3.913531], [4.560363, 4.20261, 12.238808], [4.597383, 4.186028, 20.575085], [5.652817, 5.599734, 6.279461], [5.671744, 5.585028, 14.630837], [3.190603, 3.06063, 6.270622], [3.182243, 3.08647, 14.630837], [3.277367, 3.142182, 22.958993], [-0.020633, 0.010761, 0.049481], [0.0, 0.0, 8.360478], [0.000723, -0.019938, 16.71798], [2.921, 2.921, 8.360478], [2.908836, 2.917946, 16.715622], [-0.007722, -0.007527, 4.195278], [0.0, -0.0, 12.540717], [0.004272, -0.005466, 20.889821], [2.908634, 2.92785, 4.18461], [2.921, 2.921, 12.540717], [2.928236, 2.882433, 20.887582], [2.926105, 5.816996, 2.094915], [2.962785, 5.799084, 10.450598], [2.958649, 5.765934, 18.810212], [0.008255, 2.894089, 2.092945], [0.050832, 2.867333, 10.450598], [0.011364, 2.809619, 18.794635], [2.880794, 0.049178, 6.274323], [2.879215, 0.042916, 14.630837], [5.793324, 2.982872, 6.268573], [5.791168, 2.974667, 14.630837], [5.83581, 2.940599, 22.958828], [1.461411, 1.492661, 24.673494], [1.468134, 1.46392, 32.754591], [1.456091, 1.46179, 40.823581], [4.48643, 1.615931, 25.140199], [4.371873, 1.467521, 33.362444], [4.31743, 1.397531, 41.387527], [4.463672, 1.527514, 0.272195], [1.422327, 4.361568, 24.709427], [1.464576, 4.374376, 32.75518], [1.483645, 4.376895, 40.821522], [4.284073, 4.495883, 25.250429], [4.368314, 4.377978, 33.363033], [4.434986, 4.297209, 41.394758], [4.376627, 4.358119, 0.318302], [0.285172, 5.986165, 27.024803], [0.351447, 5.841158, 35.090305], [0.31638, 5.726309, 43.147465], [2.569471, 3.092718, 27.010552], [2.503004, 2.916004, 35.082867], [2.562822, 2.738203, 43.1384], [1.45811, 1.48856, 29.341579], [1.46272, 1.45862, 37.434061], [1.522242, 1.375642, 45.444517], [4.460168, 1.570204, 28.732617], [4.375605, 1.462428, 36.738274], [4.334462, 1.395651, 44.871244], [1.459129, 4.397661, 29.331466], [1.458622, 4.37943, 37.433348], [1.400314, 4.291842, 45.430379], [4.298795, 4.476972, 28.716978], [4.371507, 4.383237, 36.737561], [4.42396, 4.302074, 44.86346], [5.505592, -0.124647, 22.948268], [5.499312, 0.07976, 31.02316], [5.48278, 0.000698, 39.081317], [5.569687, -0.160656, 47.144997], [3.305973, 3.072792, 31.033], [3.331223, 2.925852, 39.088755], [3.256234, 2.749192, 47.169473], [0.027547, 0.012264, 24.970673], [-0.002776, -5.2e-05, 33.058812], [-0.016615, 0.007259, 41.105339], [2.90527, 2.91023, 24.970479], [2.918224, 2.920948, 33.058812], [2.924153, 2.928204, 41.103227], [2.944816, 2.912128, 0.059583], [-0.005747, -0.006041, 29.027322], [-0.003886, -7.2e-05, 37.085811], [-0.001158, 0.009372, 45.143433], [2.924665, 2.895438, 29.02937], [2.917114, 2.920928, 37.085811], [2.91147, 2.94807, 45.151066], [3.01038, -0.243364, 27.01031], [3.024396, 0.004888, 35.079985], [2.97697, 0.231719, 43.147586], [5.768039, 2.739305, 26.996069], [5.747789, 2.923836, 35.078663], [5.753589, 3.104464, 43.152924], [2.933056, 5.647141, 22.971378], [2.832325, 5.654355, 31.026935], [2.809831, 5.836968, 39.091637], [2.831838, 6.097611, 47.145944], [0.093553, 2.78444, 31.021113], [0.086438, 2.918019, 39.092959], [0.043751, 3.143508, 47.192385]]}}, "run_times": ["r²SCAN relaxation of a strained layer in the DFT code, 4 runs (20 atoms): 56 to 145 s each on 16 vCPUs (AMD EPYC, Intel Xeon).", "r²SCAN bands and permittivity of a strained layer in the DFT code, 2 runs (20 atoms): 92 to 223 s each on 16 vCPUs (AMD EPYC, Intel Xeon).", "r²SCAN, HSE06, dielectric-dependent hybrid and spin–orbit levels of a strained layer in the DFT code, 2 runs (20 atoms): 221 to 261 s each on 16 vCPUs (AMD EPYC, Intel Xeon).", "r²SCAN relaxation of the superlattice (120 atoms): 453 s on 16 vCPUs (Intel Xeon)."]}